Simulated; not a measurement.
{"what": "Modifying a surface, as before an etch: O replaced by S, on a rearranged form of bare anatase TiO₂(001)", "coverage": "4 exchanges in the cell, which is 3.1 per nm², or 4/9 for each (1×1) cell of the unreconstructed face", "series": "The coverage changes, through 1, 2, 4, 7, 9 and 14 in the cell.", "method": "Plane-wave PAW DFT in our DFT code, with a smooth cutoff centred on 570 eV, a Γ-centred 2×2 mesh, a dipole correction, and Gaussian smearing of 0.02 eV, extrapolated to zero. Slabs and gases were relaxed in r²SCAN+rVV10. RPBE, rev-vdW-DF2 and HSE06 are single points on the r²SCAN+rVV10 structures and lattice, and of those only rev-vdW-DF2 has dispersion. The cell keeps the untreated lattice, so a modified layer can be strained. Energies have no zero-point, thermal or spin–orbit terms, and none is a barrier. Each slab's energy had a search for lower electronic states, spin-polarised ones included (a lighter one in HSE06). Each gas is the lowest of a few shapes, in each functional's own lowest spin, which needn't be the measured ground state.", "starting_surface": "Ti₃₆O₇₂, over 128.3 Å². The slab was cut from the bulk crystal, with 4 trilayers, of which the lowest 2 are held. Its back is bare and relaxed. This slab is the plain cut, which leaves out any reconstruction of the real clean face. An adsorbate can open its strained Ti–O–Ti bridges. All that, and any count in its name, describes the surface as it was first made. A further search with nothing added, on learned potentials and then in DFT, found a rearranged form, which is the start here. Its energy against the first, in eV a cell, is -0.79 in r²SCAN+rVV10, -2.06 in RPBE and -0.95 in rev-vdW-DF2. Back bonds broken: 8 Ti–O. New ones: 3 Ti–O. Atoms other than H, N, O, S and halogens that lie over 1.2 Å from the first places that they best match: 2 Ti (up to 2.6 Å). Its top, from which heights count, lies 1.7 Å above the first form's. A real surface needn't have this form.", "search": "Basin hopping with short anneals, on the learned potentials PET-MAD-XS and PET-MAD-S (1.6), which have no spin, tried 5,603 structures, with the added atoms on the surface, in its bonds and beneath it. The lowest from a search that began on the surface as it was first made was a start and a candidate too. The lowest structures at a lower coverage (repeated at other sites) and at a neighbouring coverage (after a further search) were also tried here, first on a learned potential. The structure shown was missed by this coverage's own search, and found by a further search from a neighbouring coverage's lowest. The surface's own atoms could move, but none was added or lost beyond the exchange, which fixes only the net composition. A structure didn't count if a molecule had come off, if two like added atoms had bonded, if one lay among the held atoms, or if it stood over 6 Å above the starting top. DFT calculated 20 of them and relaxed 7, with PET-MAD-S choosing the optimiser's steps. The lowest in this cell needn't be the real surface's form, nor one that it can reach.", "known_errors": "This surface's values haven't been checked against measurements. On elemental metals, r²SCAN+rVV10 overbound 14 measured adatoms by a mean 12% of their bonds (0.41 eV), and RPBE erred by 5%. Against nine measured enthalpies of reactions among main-group gases, the bare electronic energies were off by a mean 2% (0.16 eV) in r²SCAN+rVV10, 8% in RPBE, 5% in rev-vdW-DF2 and 2% in HSE06. Against four of tungsten's fluorides, which also lack spin–orbit coupling, r²SCAN+rVV10 overbound by a mean 7% (0.9 eV). Removal energies haven't been checked against measurements, and aren't etch rates. They can jump by several eV between coverages, with how well the hole heals. Of about 1,600 whose remaining atoms another calculation also reached, a fifth were over 10% lower with the rest in its lowest known form. RPBE's removal energies can be far below the others'. In one test each on Si, TiN and HfO₂, relaxing the slabs in RPBE at its own volume raised them by 1, 5 and 19% (up to 0.65 eV), which closed under a fifth of that difference. A second search, twice as hard and from another seed, ended over 0.05 eV a cell above or below the first in 3 of 78 plain overlayers, and in 33 of 76 rebuilt layers. Those 33 differed by a median 3% of the mean reaction energy (0.04 eV), and four by over 10%. On the same structures and one k-point, VASP differed from our DFT code by a mean 0.7% in both 173 reaction energies (0.01 eV) and 100 removal energies (0.03 eV). Lower structures can still have been missed. A rebuilt layer's shift of levels depends on the structure that its search ended in, which all the methods share. In 76 such layers a second search moved it by a mean 22% (0.24 eV) in r²SCAN+rVV10, and by up to 2 eV, with a change of sign. It moved 78 plain overlayers' shifts by a mean 4%, and seven of those by 0.05 to 0.5 eV.", "lowest_structure_in_r²SCAN+rVV10": "Back bonds broken in the cell, besides those of the atoms that were exchanged: 1. Added atoms that lie beneath a neighbour: 0. Atoms other than H, N, O, S and halogens that lie over 1.2 Å from the starting places that they best match: 2 Ti (up to 2.5 Å). New bonds among the surface's own atoms: 6 Ti–O. These changes count from the rearranged start. Of the back bonds of the surface as it was first made it breaks fewer (none), so some may only undo that rearrangement.", "reaction_energies_eV (negative is downhill)": [{"reaction": "O(surface) + H₂S(g) → S(surface) + H₂O(g)", "mean_from_the_starting_surface": {"r²SCAN+rVV10": -0.3, "RPBE": 0.27, "rev-vdW-DF2": -0.18, "HSE06": -0.04}, "methods_on_its_sign": "they disagree, though the two with dispersion agree", "mean_from_2_to_4_in_the_cell": {"r²SCAN+rVV10": -0.06, "RPBE": 0.87, "rev-vdW-DF2": 0.08, "HSE06": 0.45}}, {"reaction": "O(surface) + 1/2 S₂(g) → S(surface) + 1/2 O₂(g)", "mean_from_the_starting_surface": {"r²SCAN+rVV10": 1.37, "RPBE": 1.86, "rev-vdW-DF2": 1.48, "HSE06": 1.63}, "methods_on_its_sign": "they agree"}], "the_modified_layer": {"about": "All in r²SCAN+rVV10, as means over each group. For the surface's own atoms, two numbers are the values before and after the modification. Bonds are judged by distance. A back bond joins two of the starting surface's atoms, other than H and terminal groups, and counts as broken once it's 25% longer or another atom has gone into it. ICOHP (more negative for a stronger covalent bond, and not a bond energy) and the bond order ICOBI come from our DFT code's own, still provisional projection, and compare only between bonds of the same elements. Bader's charges are left out where their basins are in doubt. Löwdin's depend on the projection, and show only trends.", "added_atoms": [{"atoms": "4 S, bonded to 2 Ti", "height_over_those_Å": 1.16, "Bader_charge_e": -0.94, "Löwdin_charge_e": -0.52, "S–Ti": {"length_Å": 2.36, "range_Å": [2.3, 2.4], "ICOHP_eV": -4.12, "ICOBI": 0.98}}], "lowest_and_highest_added_atom_over_the_starting_top_Å": [-1.13, -0.9], "mean_distance_to_the_nearest_like_added_atom_Å": {"S": 3.81}, "the_surface's_atoms": [{"atoms": "6 Ti, bonded to 1 S of the added atoms", "rise_Å": -0.24, "Bader_charge_e": [2.3, 2.22], "change_of_Löwdin_charge_e": -0.1, "back_bonds_an_atom": {"before": 4.7, "kept": 3.7, "broken": 0.2, "lost_in_the_exchange": 0.8, "new": {"O": 0.3}}, "kept_back_bonds": {"to": "O", "length_Å": [1.904, 1.91], "ICOHP_eV": [-4.92, -4.64], "ICOBI": [0.783, 0.718]}}, {"atoms": "1 Ti, bonded to 2 S of the added atoms", "rise_Å": -0.99, "Bader_charge_e": [2.26, 2.1], "change_of_Löwdin_charge_e": -0.23, "back_bonds_an_atom": {"before": 4.0, "kept": 1.0, "lost_in_the_exchange": 3.0, "new": {"O": 2.0}}, "kept_back_bonds": {"to": "O", "length_Å": [1.902, 1.931], "ICOHP_eV": [-4.68, -4.3], "ICOBI": [0.757, 0.621]}}], "broken_back_bonds_in_the_cell": 1}, "levels_eV": {"about": "The edges are the highest filled and lowest empty levels on the mesh, from the vacuum over the top face. The whole slab's are often states of its untreated back, so the upper half's take only levels with a third or more of their weight above about the starting slab's middle, and can jump by 1 eV or more as a level crosses that share. They are a thin slab's, which may be surface states, and aren't the bulk's ionisation energy or electron affinity.", "edges": {"r²SCAN+rVV10": {"before": {"whole_slab": [-7.1, -4.71], "upper_half": [-7.31, -4.43]}, "after": {"whole_slab": [-6.46, -5.57], "upper_half": [-6.46, -5.57]}}, "HSE06": {"before": {"whole_slab": [-7.83, -4.29], "upper_half": [-8.03, -4.0]}, "after": {"whole_slab": [-6.77, -5.21], "upper_half": [-6.77, -5.21]}}}, "rise_of_the_vacuum_level_over_the_held_atoms'_potential": {"r²SCAN+rVV10": 0.77, "RPBE": 0.74, "rev-vdW-DF2": 0.67, "HSE06": 0.81}}, "other_structures": {"others_that_r²SCAN+rVV10_relaxed_to_within_0.01_to_0.2_eV_a_cell": 1, "some_with_other_sites_or_bonds (which needn't be the next lowest)": [{"r²SCAN+rVV10_energy_above_this_one_eV_a_cell": 0.59, "added_atoms": "4 S bonded to 2 Ti. Broken bonds of the surface's own: 0."}]}, "structure": {"about": "Relaxed in r²SCAN+rVV10, in Cartesian Å, and without its 81 deepest atoms.", "cell": [[11.325, 0.0, 0.0], [0.0, 11.325, 0.0], [0.0, 0.0, 28.0]], "added": ["S 7.54 0.06 10.94", "S 7.54 7.44 10.83", "S 0.01 7.50 10.72", "S 3.75 7.50 10.72"], "others": ["O 7.54 3.71 10.28", "O 3.77 3.63 10.22", "O 11.32 3.63 10.22", "O 11.30 0.07 10.20", "O 3.79 0.07 10.20", "Ti 7.54 9.43 9.68", "Ti 7.54 2.00 9.64", "Ti 3.77 5.38 9.63", "Ti 11.32 5.38 9.63", "Ti 11.31 9.64 9.63", "Ti 3.77 9.64 9.63", "Ti 7.54 5.42 9.61", "Ti 3.78 1.85 9.59", "Ti 11.31 1.85 9.59", "O 1.88 9.57 9.23", "O 5.67 9.51 9.23", "O 9.42 9.51 9.23", "O 5.66 5.46 9.22", "O 9.43 5.46 9.22", "O 1.88 5.44 9.22", "O 1.88 1.85 9.22", "O 9.42 1.90 9.22", "O 5.67 1.89 9.22"]}, "run_times": ["r²SCAN+rVV10 relaxation of the starting surface in our DFT code, with other functionals' single points, 2 runs (108 atoms): 575 to 1,186 s each on 16 vCPUs (AMD EPYC, AMD EPYC 9755).", "r²SCAN+rVV10 relaxations of a gas in our DFT code, with other functionals' single points, 4 runs (2 to 3 atoms): 143 to 800 s each on 8 vCPUs (AMD EPYC).", "relaxations with the treatment undone, on the learned potential PET-MAD-S (1.6): 280 s on 16 vCPUs (AMD EPYC 9755).", "HSE06 single points in our DFT code, from r²SCAN+rVV10's states, 2 runs (108 atoms): 47 to 51 s each on one H100.", "basin hopping on the learned potentials PET-MAD-XS and PET-MAD-S (1.6), 3 runs (108 atoms): 914 to 1,264 s each on 16 vCPUs (AMD EPYC, Intel Xeon).", "r²SCAN+rVV10 relaxations of a coverage's candidates in our DFT code, with other functionals' single points, 3 runs (108 atoms): 1,913 to 2,995 s each on 16 vCPUs (AMD EPYC 9755, Intel Xeon 6975P-C).", "relaxations with a learned potential, and not DFT, 2 runs (108 atoms): 1 to 2 s each on one shared H100."]}